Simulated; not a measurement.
{"material": "amorphous Sn₇₁Ga₂₁In₈ oxide", "family": "amorphous oxide semiconductors", "design": {"base": "Sn", "second": "Ga", "second_percent": 21, "third": "In", "third_percent": 8, "fourth": null, "fourth_percent": 0}, "nominal_atomic_percent": {"Ga": 7.36, "In": 2.8, "O": 64.97, "Sn": 24.87}, "method": "One cell of this glass, which learned potentials quenched from the melt and DFT then relaxed. One cell's values scatter about the glass's. Springs kept the hot anions from pairing. So fast a quench leaves more disorder than a real glass has, and the composition may really crystallise or unmix. VASP then calculated the cells in r²SCAN+rVV10 at one k-point, without spin. A learned potential proposes how the ions follow a strain or a field, and directions in which it slides are pinned. That can leave one cell's modulus a fifth too high. The moduli are Voigt's averages, an upper bound. Neighbours are counted within 1.32 times the cation's usual distance to its three nearest anions, and their means are over the cations. The mean bond length averages each kind of bond's median. The formation energy is from the elements' crystals and molecules, with no correction. The electrons' responses are plain r²SCAN's. The spectrum is of independent electrons on a finer mesh, with the empty bands raised by HSE06's shift. Tauc's line is fitted where α is 30,000 to 200,000 per cm, and no gap is given where it ends well below the cells' lowest transitions. The index is at 633 nm, from ε∞ in a finite field, with that spectrum's dispersion.", "check_against_measurements": {"summary": "Against measurements on dense films and bulk glasses of oxides and oxynitrides, this method's mean error, and its root-mean-square error in a change, were: density 1% low and 5% (45 cases); Young's modulus 18% low and 21% (29 cases); index 1% high and 3% (34 cases); dielectric constant κ 3% low and 37% (76 cases); Tauc gap 13% low and 23% (31 cases, and 1 with no value). Over amorphous materials of all sorts, they were 1% high and 2% for 50 bond lengths, and 1% high and 13% for 53 coordination numbers. No formation energy or thermal conductivity was compared.", "properties": {"density": {"bar": "met", "least_change_taken_as_resolved": "12%"}, "Young's modulus": {"bar": "missed, with an error in a change of 21% (23% among films), against a bar of 11% and 64% for predicting no change", "least_change_taken_as_resolved": "26%"}, "refractive index": {"bar": "missed, with an error in a change of 4.1% among films, against a bar of 3.5% and 19% for predicting no change", "least_change_taken_as_resolved": "7%"}, "dielectric constant κ": {"bar": "missed, with an error in a change of 37% (45% among films), against a bar of 15% and 90% for predicting no change", "least_change_taken_as_resolved": "57%"}, "mean bond length": {"bar": "missed, with an error in a change of 2.7% among films, against a bar of 2% and 22% for predicting no change", "least_change_taken_as_resolved": "4%"}, "mean coordination number": {"bar": "missed, with an error in a change of 13% (15% among films), against a bar of 10% and 69% for predicting no change", "least_change_taken_as_resolved": "17%"}}}, "atoms_in_the_cell": {"Ga": 7, "In": 3, "O": 63, "Sn": 24}, "density_g_per_cm3": 6.296, "youngs_modulus_gpa": 133.185, "mean_coordination": 5.676, "mean_bond_length_angstrom": 2.048, "formation_energy_ev_per_atom": -1.783, "bulk_modulus_gpa": 120.063, "shear_modulus_gpa": 50.636, "failures": [], "structure_from_the_learned_potential": {"cubic_cell_side_angstrom": 10.765, "positions_angstrom": {"Ga": [[3.738, 4.067, 7.567], [7.775, 1.849, 1.425], [2.544, 1.88, 9.771], [5.481, 0.888, 10.724], [1.702, 6.446, 3.35], [9.349, 3.265, 7.004], [8.702, 4.559, 10.239]], "In": [[3.726, 4.189, 4.121], [0.493, 10.293, 9.768], [1.107, 9.223, 5.359]], "O": [[2.538, 8.004, 4.093], [4.997, 10.409, 1.282], [0.426, 8.211, 9.119], [5.028, 9.36, 7.081], [10.656, 9.296, 0.867], [7.161, 9.65, 5.732], [5.603, 1.676, 4.522], [8.655, 3.371, 8.748], [5.859, 1.944, 1.684], [3.062, 5.434, 2.541], [9.351, 5.811, 1.033], [1.048, 1.327, 10.695], [5.722, 4.68, 4.48], [1.379, 5.886, 9.948], [10.516, 3.364, 4.188], [10.713, 5.907, 3.758], [6.994, 1.763, 10.152], [0.849, 3.944, 1.617], [8.046, 7.129, 5.867], [3.733, 8.229, 9.055], [5.531, 7.34, 5.134], [3.627, 5.83, 7.966], [4.028, 0.786, 9.516], [7.468, 3.259, 6.4], [0.686, 6.469, 6.958], [1.206, 7.075, 1.529], [4.784, 10.03, 4.097], [4.105, 5.711, 0.042], [1.688, 0.425, 8.228], [8.033, 8.641, 8.094], [6.802, 0.791, 7.401], [5.929, 6.83, 2.629], [5.325, 3.807, 8.554], [8.087, 4.806, 3.522], [8.606, 8.114, 0.064], [2.973, 2.975, 0.482], [6.454, 6.339, 7.888], [2.481, 2.978, 8.344], [3.171, 2.433, 3.158], [8.218, 10.732, 1.132], [8.231, 2.112, 3.336], [0.484, 3.223, 6.706], [7.009, 5.238, 10.659], [10.678, 1.136, 2.461], [8.257, 7.822, 2.766], [2.286, 8.704, 7.003], [5.928, 7.573, 10.612], [2.553, 0.185, 2.375], [8.868, 3.318, 0.983], [3.714, 0.654, 6.582], [1.095, 0.65, 5.265], [3.648, 8.188, 1.823], [5.989, 10.005, 9.79], [10.122, 8.891, 6.527], [9.373, 1.409, 6.3], [2.404, 9.542, 10.737], [0.402, 9.069, 3.373], [2.25, 5.429, 4.956], [9.421, 5.057, 6.423], [3.407, 3.229, 5.982], [9.31, 10.739, 8.907], [9.082, 10.435, 4.254], [9.465, 6.062, 9.224]], "Sn": [[1.596, 1.967, 1.803], [9.361, 9.569, 2.495], [3.41, 10.038, 8.067], [5.568, 0.145, 5.856], [0.445, 4.91, 5.53], [7.003, 3.179, 4.461], [4.409, 8.869, 0.09], [7.353, 6.893, 1.104], [1.765, 9.127, 1.854], [5.408, 5.823, 9.425], [9.501, 6.991, 7.388], [10.086, 1.38, 4.337], [8.724, 10.329, 6.85], [9.846, 4.415, 2.522], [4.496, 8.083, 3.604], [2.003, 1.833, 6.651], [4.487, 0.888, 2.844], [2.442, 4.968, 0.68], [6.452, 8.007, 6.878], [2.073, 7.095, 8.322], [6.854, 2.554, 8.301], [7.916, 9.776, 9.979], [10.565, 7.128, 10.725], [7.161, 6.439, 4.214]]}}, "structure_relaxed_by_dft": {"cubic_cell_side_angstrom": 10.734, "positions_angstrom": {"Ga": [[3.746, 4.063, 7.53], [7.749, 1.835, 1.417], [2.517, 1.898, 9.734], [5.446, 0.914, 10.702], [1.691, 6.438, 3.342], [9.327, 3.246, 6.988], [8.692, 4.527, 10.215]], "In": [[3.717, 4.182, 4.104], [0.47, 10.286, 9.729], [1.1, 9.197, 5.342]], "O": [[2.535, 7.971, 4.111], [5.013, 10.379, 1.299], [0.429, 8.198, 9.092], [5.004, 9.319, 7.074], [10.625, 9.286, 0.855], [7.13, 9.617, 5.698], [5.586, 1.663, 4.508], [8.648, 3.334, 8.736], [5.827, 1.971, 1.693], [3.074, 5.436, 2.536], [9.328, 5.795, 1.036], [1.01, 1.357, 10.66], [5.71, 4.674, 4.479], [1.371, 5.854, 9.907], [10.5, 3.352, 4.169], [10.669, 5.901, 3.745], [6.992, 1.752, 10.139], [0.856, 3.945, 1.614], [8.026, 7.115, 5.838], [3.722, 8.189, 9.043], [5.498, 7.303, 5.127], [3.64, 5.828, 7.931], [4.015, 0.818, 9.472], [7.44, 3.236, 6.386], [0.681, 6.45, 6.938], [1.212, 7.057, 1.504], [4.749, 9.99, 4.092], [4.089, 5.746, 0.043], [1.671, 0.44, 8.197], [7.997, 8.604, 8.078], [6.773, 0.779, 7.384], [5.907, 6.807, 2.611], [5.315, 3.789, 8.554], [8.062, 4.786, 3.502], [8.591, 8.088, 0.069], [2.987, 2.972, 0.485], [6.464, 6.299, 7.862], [2.461, 3.006, 8.311], [3.141, 2.42, 3.166], [8.178, 10.683, 1.14], [8.208, 2.09, 3.334], [0.488, 3.209, 6.675], [6.986, 5.199, 10.64], [10.645, 1.12, 2.451], [8.224, 7.802, 2.765], [2.274, 8.69, 6.99], [5.941, 7.563, 10.58], [2.542, 0.183, 2.357], [8.865, 3.293, 0.983], [3.698, 0.647, 6.566], [1.099, 0.649, 5.24], [3.631, 8.177, 1.814], [5.95, 9.986, 9.751], [10.09, 8.857, 6.507], [9.359, 1.392, 6.293], [2.416, 9.564, 10.68], [0.407, 9.021, 3.355], [2.246, 5.408, 4.953], [9.379, 5.041, 6.395], [3.426, 3.204, 5.948], [9.262, 10.716, 8.875], [9.069, 10.391, 4.259], [9.435, 6.036, 9.191]], "Sn": [[1.586, 1.969, 1.796], [9.335, 9.536, 2.493], [3.395, 10.009, 8.064], [5.538, 0.134, 5.844], [0.441, 4.901, 5.515], [6.978, 3.164, 4.449], [4.413, 8.847, 0.091], [7.346, 6.853, 1.102], [1.758, 9.112, 1.822], [5.402, 5.808, 9.398], [9.462, 6.966, 7.361], [10.062, 1.373, 4.33], [8.69, 10.287, 6.822], [9.821, 4.397, 2.515], [4.474, 8.044, 3.593], [2.006, 1.831, 6.624], [4.469, 0.885, 2.843], [2.444, 4.964, 0.68], [6.423, 7.972, 6.857], [2.072, 7.074, 8.294], [6.839, 2.537, 8.287], [7.875, 9.738, 9.95], [10.536, 7.106, 10.682], [7.137, 6.417, 4.2]]}}, "run_times": ["melt and quench on the learned potential PET-MAD-S 1.6, 6 runs (97 to 100 atoms): 8,906 to 14,450 s each on 4 vCPUs (AMD EPYC).", "r²SCAN+rVV10 relaxation in VASP, 6 runs (97 to 100 atoms): 736 to 1,431 s each on 16 vCPUs (AMD EPYC, Intel Xeon).", "r²SCAN response to a field in VASP, 4 runs (97 to 100 atoms): 1,212 to 2,958 s each on 16 vCPUs (AMD EPYC, Intel Xeon).", "r²SCAN+rVV10 force constants in VASP, 4 runs (97 to 100 atoms): 1,275 to 1,838 s each on 16 vCPUs (AMD EPYC, Intel Xeon).", "r²SCAN+rVV10 elastic constants in VASP, 6 runs (97 to 100 atoms): 2,027 to 4,407 s each on 16 vCPUs (AMD EPYC, Intel Xeon).", "HSE06 levels in VASP, 4 runs (97 to 100 atoms): 248 to 349 s each on 16 vCPUs (AMD EPYC, Intel Xeon).", "r²SCAN optical spectrum in VASP, 4 runs (97 to 100 atoms): 1,584 to 2,458 s each on 16 vCPUs (AMD EPYC, Intel Xeon)."]}